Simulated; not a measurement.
{"material": "YMgGa", "space_group": "P-62m (189)", "method": "Plane-wave PAW DFT in our DFT code, on a perfect, fully ordered crystal, which may really be disordered, or stable only at another pressure or temperature. The main method, r²SCAN, relaxed it at 0 K within its space group, and searched its primitive cell for a lower electronic or magnetic state. Its Fermi surface is in r²SCAN, PBEsol, LAK (the meta-GGA of Lebeda, Aschebrock and Kümmel), HSE06 and r²SCAN with spin–orbit coupling, all from that structure and any moments, with no further search. Spin–orbit coupling is left out unless it's named. The interpolated bands were cut into sheets at a row of energies, for a thermal mean at 295 K, and Chambers's formula was summed over the electrons' semiclassical orbits on them, without magnetic breakdown. Except in any section on phonons, the scattering isn't calculated. Every state is assumed to have either the same mean free path λ or the same relaxation time, whose size then cancels from the weak-field Hall coefficient.", "definitions": "The Hall tensor R is that of E = (R B) × J, and is negative for electrons. Its mean is a third of its trace. The Hall density is 1/|eR|, from that mean, and counts the carriers only for a single round pocket. ρλ is the resistivity times an equal path, and its mean is that of the mean conductivity. The Hall mobility is the size of the mean R over the mean resistivity, so in an anisotropic metal it mixes directions. It's left out where the anisotropy is extreme, or puts it above the mobility for every choice of axes. The ballistic conductance is per area of the named plane. x lies along a, y in the plane of a and b, and z at right angles to both.", "tests": "Our tests, as shares of a Hall tensor's largest component (or of 0.5e-10 m³/C, if that is more), for assumed scattering: in the main method, finer meshes and sheets moved about 4,000 metals' tensors at 0 K by a median 0.3%, about one in 100 by over 10%, and the worst by 56%. Our own sum over the triangles stands in for the orbits where the usual sheets failed, where ρλ differs over tenfold between directions, or where the tensors at 0 and 295 K lie very far apart. In PBEsol, VASP with BoltzTraP2 repeated 131 cells of up to 8 atoms within a median 2.5% for equal paths and 5% for equal times, though a tenth were over about 20% off, and the worst 73%. The finer settings moved the mean transverse magnetoresistance at 100 T nm by a median 0.3% of itself and up to 20%, where it's over 0.001%. HSE06's k-mesh is twice as coarse as the others', and neither it nor the phonons' meshes were tested.", "lab_check": "Our Hall coefficients missed their lab check, which was fixed beforehand for equal paths. In 15 nonmagnetic compounds at room temperature, two of them silicides and none an aluminide, the main method's differed from the measured ones by a median 59%, with one sign wrong, and 5 of 14 elements' signs were wrong too. For equal times the compounds' differed by 57%, with no sign wrong. With the phonons' own scattering they differed by 39%, with no sign wrong, in the 14 that gave a value. Most of the measurements are of films or were read off figures, and three doubtful ones were left out. Other studies of three of our worst misses, which we looked for only afterwards, differ from those used by up to tenfold and lie nearer to ours, so these figures may overstate our errors up to twofold.", "series": ["Crystals in P-62m with 3 Mg, 3 Y and 1+2 X in the primitive cell: Hall coefficients"], "doubts": ["Some of these results are doubtful; see the notes after them."], "with_the_phonons'_scattering": "Its phonons weren't calculated, so its stability is unchecked too.", "Hall_coefficient_at_295_K_for_assumed_scattering_1e-10_m3_C": {"r²SCAN": {"equal_mean_free_paths": {"field along a": -75.3, "field along c": 93.3, "mean": -19.1}, "equal_relaxation_times": {"field along a": -33.1, "field along c": 230.0, "mean": 54.7}}, "PBEsol": {"equal_mean_free_paths": {"field along a": -74.6, "field along c": 29.1, "mean": -40.0}, "equal_relaxation_times": {"field along a": -32.8, "field along c": 166.0, "mean": 33.5}}, "LAK": {"equal_mean_free_paths": {"field along a": -64.3, "field along c": 69.0, "mean": -19.9}, "equal_relaxation_times": {"field along a": -21.3, "field along c": 197.0, "mean": 51.6}}, "HSE06": {"equal_mean_free_paths": {"field along a": -70.6, "field along c": 111.0, "mean": -10.1}, "equal_relaxation_times": {"field along a": -38.4, "field along c": 216.0, "mean": 46.5}}, "r²SCAN with spin–orbit coupling": {"equal_mean_free_paths": {"field along a": -76.0, "field along c": 93.0, "mean": -19.6}, "equal_relaxation_times": {"field along a": -34.4, "field along c": 228.0, "mean": 53.0}}}, "its_mean_for_equal_paths": {"sign": "All 5 methods with a value have it negative, though they share that assumption.", "range_across_methods_1e-10_m3_C": 29.9, "as_percent_of_their_mean_size": 140.0, "equal_times_give_the_opposite_sign_in": ["r²SCAN", "PBEsol", "LAK", "HSE06", "r²SCAN with spin–orbit coupling"]}, "by_band_in_r²SCAN_for_equal_paths": {"about": "The bands near the Fermi level, upwards in energy, but for those with next to no part. Two that a screw axis sticks together on a face of the zone count as one.", "bands": [{"percent_of_the_conductivity": 10.1, "part_of_the_mean_Hall_coefficient_1e-10_m3_C": 27.4}, {"percent_of_the_conductivity": 26.2, "part_of_the_mean_Hall_coefficient_1e-10_m3_C": 33.2}, {"percent_of_the_conductivity": 63.5, "part_of_the_mean_Hall_coefficient_1e-10_m3_C": -78.9}, {"percent_of_the_conductivity": 0.2, "part_of_the_mean_Hall_coefficient_1e-10_m3_C": -0.868}]}, "magnetoresistance": {"about": "The rise of the resistivity in a field, in % and to no finer than 0.001, for equal paths. It depends only on the field times the path. A mean is over fields and currents along x, y and z. These values have no lab check.", "transverse_mean": {"r²SCAN": {"100 T nm": 2.4, "1000 T nm": 110.0}, "PBEsol": {"100 T nm": 2.9, "1000 T nm": 120.0}, "LAK": {"100 T nm": 2.4, "1000 T nm": 110.0}, "HSE06": {"100 T nm": 2.1, "1000 T nm": 110.0}, "r²SCAN with spin–orbit coupling": {"100 T nm": 2.4, "1000 T nm": 120.0}}, "longitudinal_mean": {"r²SCAN": {"100 T nm": 0.72, "1000 T nm": 13.0}, "PBEsol": {"100 T nm": 0.79, "1000 T nm": 13.0}, "LAK": {"100 T nm": 0.7, "1000 T nm": 13.0}, "HSE06": {"100 T nm": 0.63, "1000 T nm": 13.0}, "r²SCAN with spin–orbit coupling": {"100 T nm": 0.73, "1000 T nm": 13.0}}, "in_r²SCAN_at_100_T_nm": {"field along x": {"current along x": 1.1, "current along y": 3.4, "current along z": 2.9}, "field along y": {"current along x": 3.4, "current along y": 1.1, "current along z": 2.9}, "field along z": {"current along x": 0.94, "current along y": 0.94, "current along z": 0.005}}}, "Fermi_surface": {"r²SCAN": {"rho_lambda_1e-16_ohm_m2": {"along a": 175.0, "along c": 58.2, "mean": 105.0}, "mean_speed_1e5_m_s": 4.52, "ballistic_conductance_1e15_S_m2": {"(0001)": 0.102, "(10-10)": 0.0492, "(11-20)": 0.0481, "(10-11)": 0.09}}, "PBEsol": {"rho_lambda_1e-16_ohm_m2": {"along a": 143.0, "along c": 55.2, "mean": 93.3}, "mean_speed_1e5_m_s": 3.93, "ballistic_conductance_1e15_S_m2": {"(0001)": 0.11, "(10-10)": 0.059, "(11-20)": 0.0579, "(10-11)": 0.0983}}, "LAK": {"rho_lambda_1e-16_ohm_m2": {"along a": 159.0, "along c": 53.1, "mean": 95.5}, "mean_speed_1e5_m_s": 4.56, "ballistic_conductance_1e15_S_m2": {"(0001)": 0.111, "(10-10)": 0.0541, "(11-20)": 0.0525, "(10-11)": 0.0988}}, "HSE06": {"rho_lambda_1e-16_ohm_m2": {"along a": 178.0, "along c": 58.9, "mean": 106.0}, "mean_speed_1e5_m_s": 5.38, "ballistic_conductance_1e15_S_m2": {"(0001)": 0.101, "(10-10)": 0.0485, "(11-20)": 0.0474, "(10-11)": 0.0888}}, "r²SCAN with spin–orbit coupling": {"rho_lambda_1e-16_ohm_m2": {"along a": 175.0, "along c": 58.6, "mean": 105.0}, "mean_speed_1e5_m_s": 4.5, "ballistic_conductance_1e15_S_m2": {"(0001)": 0.101, "(10-10)": 0.0491, "(11-20)": 0.048, "(10-11)": 0.0896}}}, "at_0_K": {"Hall_coefficient_1e-10_m3_C": {"r²SCAN": {"equal_mean_free_paths": {"field along a": -76.2, "field along c": 116.0, "mean": -12.2}, "equal_relaxation_times": {"field along a": -33.2, "field along c": 243.0, "mean": 59.0}}, "PBEsol": {"equal_mean_free_paths": {"field along a": -76.8, "field along c": 55.9, "mean": -32.6}, "equal_relaxation_times": {"field along a": -32.9, "field along c": 191.0, "mean": 41.7}}, "LAK": {"equal_mean_free_paths": {"field along a": -65.1, "field along c": 101.0, "mean": -9.77}, "equal_relaxation_times": {"field along a": -21.5, "field along c": 214.0, "mean": 56.9}}, "HSE06": {"equal_mean_free_paths": {"field along a": -71.2, "field along c": 114.0, "mean": -9.5}, "equal_relaxation_times": {"field along a": -38.4, "field along c": 220.0, "mean": 47.8}}, "r²SCAN with spin–orbit coupling": {"equal_mean_free_paths": {"field along a": -76.9, "field along c": 116.0, "mean": -12.6}, "equal_relaxation_times": {"field along a": -34.6, "field along c": 241.0, "mean": 57.4}}}, "largest_change_of_a_component_with_finer_meshes_and_sheets_in_r²SCAN": {"equal_mean_free_paths": {"1e-10_m3_C": 0.36, "percent_of_the_largest_component": 0.3}, "equal_relaxation_times": {"1e-10_m3_C": 0.33, "percent_of_the_largest_component": 0.1}}}, "copper_calculated_likewise": {"Hall_coefficient_at_295_K_1e-10_m3_C": {"with_the_phonons'_scattering": {"r²SCAN": -0.399, "PBEsol": -0.389, "RPBE": -0.477}, "equal_mean_free_paths": {"r²SCAN": -0.357, "PBEsol": -0.358, "LAK": -0.35, "HSE06": -0.375}, "equal_relaxation_times": {"r²SCAN": -0.452, "PBEsol": -0.453, "LAK": -0.444, "HSE06": -0.472}}, "transverse_magnetoresistance_at_100_T_nm_percent": {"r²SCAN": 0.027, "PBEsol": 0.027, "LAK": 0.027, "HSE06": 0.028}}, "structure_in_r²SCAN": {"conventional_cell": {"lengths_A": [7.2738, 7.2738, 4.4173], "angles_deg": [90.0, 90.0, 120.0]}, "primitive_vectors_A": [[7.2738, 0.0, 0.0], [-3.6369, 6.2993, 0.0], [0.0, 0.0, 4.4173]], "fractional_sites": [["Y", 0.4256, 0.0, 0.0], ["Y", 0.0, 0.4256, 0.0], ["Y", 0.5744, 0.5744, 0.0], ["Mg", 0.7569, 0.0, 0.5], ["Mg", 0.0, 0.7569, 0.5], ["Mg", 0.2431, 0.2431, 0.5], ["Ga", 0.0, 0.0, 0.0], ["Ga", 0.3333, 0.6667, 0.5], ["Ga", 0.6667, 0.3333, 0.5]]}, "notes_on_the_results": {"doubts": ["The mean Hall coefficient's sign depends on the scattering: r²SCAN's for equal paths is the opposite of that for equal times, and so may be wrong.", "In r²SCAN its bands' parts of the mean Hall coefficient for equal paths nearly cancel, so unequal scattering could change even its sign.", "In r²SCAN its ρλ differs 3-fold between directions, so a polycrystal's Hall coefficient can lie far from this mean."]}, "run_times": ["r²SCAN relaxation of the crystal, with a search for lower electronic states, in our DFT code (9 atoms): 167 s on 32 vCPUs (Intel Xeon).", "r²SCAN Fermi sheets at 295 K, with their orbits in a magnetic field, in our DFT code (9 atoms): 58 s on 16 vCPUs (AMD EPYC).", "r²SCAN Fermi sheets at 0 K, with their orbits in a magnetic field, in our DFT code, 2 runs (9 atoms): 21 to 41 s each on 16 vCPUs (AMD EPYC, Intel Xeon).", "PBEsol Fermi sheets at 295 K, with their orbits in a magnetic field, in our DFT code (9 atoms): 61 s on 16 vCPUs (AMD EPYC).", "PBEsol Fermi sheets at 0 K, with their orbits in a magnetic field, in our DFT code (9 atoms): 12 s on 16 vCPUs (AMD EPYC).", "LAK Fermi sheets at 295 K, with their orbits in a magnetic field, in our DFT code (9 atoms): 81 s on 16 vCPUs (AMD EPYC 9755).", "LAK Fermi sheets at 0 K, with their orbits in a magnetic field, in our DFT code (9 atoms): 31 s on 16 vCPUs (AMD EPYC).", "HSE06 Fermi sheets at 295 K, with their orbits in a magnetic field, in our DFT code (9 atoms): 120 s on 16 vCPUs (Intel Xeon).", "HSE06 Fermi sheets at 0 K, with their orbits in a magnetic field, in our DFT code (9 atoms): 64 s on 16 vCPUs (Intel Xeon).", "r²SCAN with spin–orbit coupling Fermi sheets at 295 K, with their orbits in a magnetic field, in our DFT code (9 atoms): 225 s on 16 vCPUs (Intel Xeon).", "r²SCAN with spin–orbit coupling Fermi sheets at 0 K, with their orbits in a magnetic field, in our DFT code (9 atoms): 39 s on 16 vCPUs (AMD EPYC)."]}